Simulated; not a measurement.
{"formula": "CdSe", "space_group": "P6_3mc", "property": "point defect", "of": {"defect": "In on Cd's site"}, "method": {"name": "r²SCAN+rVV10 supercell at one k-point, searched from several starting structures in PBEsol, corrected for its size, and set against HSE06's band edges, with the energies of the states that are stable or nearly so from a larger supercell of 96 atoms", "program": "VASP 6.6.1, with our DFT code for the band edges and the permittivity, and pydefect 0.10.1 for the correction", "known_error": "Twenty donors' levels were 0.15 eV from measured ones on average, but the seven deeper than 0.1 eV were 0.4 off and the worst 1.4; formation energies were 0.5 eV off for Schottky and Frenkel pairs, nearly all in halides, and a like calculation of neutral oxygen vacancies was 0.8 eV off; those tests had no larger supercell."}, "notes": ["Charges from +1 to −1 were calculated, in a supercell of 48 atoms whose images lie 11.1 Å apart. There, at one mean-value k-point, away from Γ, VASP relaxed ten defect structures with PBEsol, and then, with r²SCAN+rVV10, the best at each charge that the defect held. A relaxation stops, often at its first step in the second functional, once it is predicted to gain under 4 meV more in the first or 8 meV in the second, and that gain is counted. One that runs out of steps may have up to 50 meV left. The size correction (after Kumagai and Oba) uses a static permittivity of 9.4 to 9.9 by axis.", "A DX centre isn't ruled out, since the search has missed that deep state of charge −1 in other such donors. Only the nearest neighbours are listed, so longer bonds may be left out."], "caution": "Some of these results are doubtful; see the notes after them.", "values": {"host_band_gap_eV": 1.58, "stable_charges": [1, 0], "transition_levels": [{"charges": "+1/0", "above_valence_band_eV": 1.57, "below_conduction_band_eV": 0.02, "kind": "shallow donor"}], "formation_energy_with_fermi_level_at_valence_band_top_eV": {"+1": -1.23, "0": 0.33}, "formation_energy_with_fermi_level_in_mid_gap_eV": -0.44, "growth_for_these_energies": {"favours_the_defect": "most", "chemical_potentials_from_elements_at_0_K_eV": {"In": 0.0, "Cd": -0.14}, "in_equilibrium_with": ["solid InSe from the Materials Project"]}}, "structure": {"cell": {"a": 4.317, "c": 7.042}, "sites": [["Cd", "2b", "1/3", "2/3", 0], ["Se", "2b", "1/3", "2/3", 0.3757]], "relaxed_in": "r²SCAN+rVV10", "starting_structure": "a measured one from the Crystallography Open Database"}, "ground_state": {"method": "r²SCAN+rVV10", "program": "our DFT code", "energy_above_hull_meV_per_atom": 0, "magnetic_order": "none"}, "notes_on_the_results": {"notes": ["Aligned by the mean electrostatic potential, HSE06's valence-band top lies 0.27 eV below r²SCAN+rVV10's, and its conduction-band bottom 0.24 eV above r²SCAN+rVV10's, whose gap is 1.07 eV with the supercell's settings. Unless it is said below, a deep level stays put while those edges move, so its depth changes by that edge's shift.", "With r²SCAN+rVV10, VASP also relaxed the states that are stable or nearly so in a larger supercell, of 96 atoms whose images lie 14.1 Å apart, and corrected them likewise. That changed their energies by +0.01 eV at +1. The results include those changes, while the structures and any other state's energy are the first cell's. Counting from the valence-band top, the first cell alone gave (+1/0) shallow, about 0.017 eV from the conduction-band bottom by a hydrogen-like model.", "The level (+1/0) is shallow: no deeper state of its electron was found by a search that began in PBEsol, and a hydrogen-like model with a calculated band mass of 0.11 free-electron masses binds it by roughly 0.017 eV.", "At a charge of +1, it has 4 Se at 2.59 Å, where Cd had 4 Se at 2.64 Å.", "With the Fermi level at the valence-band top, the formation energy is 3.70 eV at a charge of −1. By these runs that charge is never stable, and in a larger cell the defect may not keep it.", "With the Fermi level less than 1.23 eV above the valence-band top its energy is below zero, so it would form until it had pushed the Fermi level back.", "The remaining notes are on the crystal's structure and ground state.", "At its size, the gap in r²SCAN+rVV10 is typically 20 to 40% too narrow, by our tests, and can be under half the real one."]}, "run_times": {"this_property": ["Our DFT code, r²SCAN single point, 2 runs (4 atoms): 6 s (108 k-points) and 7 s (486 k-points) on 4 vCPUs (AMD EPYC).", "Our DFT code, r²SCAN single point with band energies, 3 runs (4 atoms): from 5 s (108 k-points, bands at 3 k-points) to 8 s (108 k-points, bands at 64 k-points) on 4 vCPUs (AMD EPYC), summing to 20 s.", "Our DFT code, HSE06 single point (4 atoms, 196 k-points): 13 s on 16 vCPUs (AMD EPYC).", "Our DFT code, r²SCAN DFPT Γ-point phonons, permittivity and Born charges with their ground state (4 atoms, 245 k-points, 700-point k-mesh for the density and further k-points of its own for the field's response): 83 s on 4 vCPUs (AMD EPYC).", "pydefect, finite-size charge corrections, 11 runs: 2 to 3 s each on 4 vCPUs (AMD EPYC), summing to 27 s.", "Its runs, timed or not, include those on the perfect crystal, and any on an element, but not those behind its hull of competing phases."]}}